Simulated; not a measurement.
{"formula": "CdS", "space_group": "R3m", "property": "spin–orbit splittings at the band edges", "method": {"name": "r²SCAN with spin–orbit coupling", "program": "dft", "known_error": "In our tests on 11 semiconductors with no atom heavier than tellurium, r²SCAN's split-off energies were typically 5% under the measured ones (in Carrier and Wei, arXiv:cond-mat/0403409), while its gaps are usually too narrow, and its spin splittings have had only one test against measurement (Sakano et al., arXiv:1205.3005)."}, "notes": ["The bands, and so the gap, were made self-consistent with spin–orbit coupling, with no atom moved.", "The remaining notes are on the crystal's structure and ground state.", "The gap in r²SCAN+rVV10 is typically 20 to 30% too narrow, by our tests."], "values": {"r²SCAN_gap_without_the_coupling_eV": 1.63, "r²SCAN_gap_with_the_coupling_eV": 1.62, "valence_top_at": "Γ", "conduction_bottom_at": "Γ", "valence_spin_splitting_meV": 0, "valence_spin_splitting_coefficient_α_eV_Å": "under 0.05", "conduction_spin_splitting_meV": 0, "conduction_spin_splitting_coefficient_α_eV_Å": "under 0.05"}, "measured": ["Measured on CdS (phase not stated): band gap 2.42 eV (direct, bulk).", "Measured on CdS (phase not stated): band gap 2.4 eV (bulk macrocrystals).", "Measured on CdS (greenockite, P63mc): band gap 2.4 eV."], "structure": {"cell": {"a": 4.141, "c": 30.343}, "sites": [["Cd", "3a", 0, 0, 0], ["Cd", "3a", 0, 0, 0.2221], ["Cd", "3a", 0, 0, 0.4444], ["S", "3a", 0, 0, 0.0836], ["S", "3a", 0, 0, 0.3057], ["S", "3a", 0, 0, 0.528]], "relaxed_in": "r²SCAN+rVV10", "starting_structure": "a calculated one from the Alexandria database"}, "ground_state": {"method": "r²SCAN+rVV10", "program": "dft", "energy_above_hull_meV_per_atom": 0, "magnetic_order": "none"}, "notes_on_the_results": {"notes": ["Without the coupling, the valence edge at Γ has three levels within 28 meV. With it, the second pair of levels there lies 12 meV lower than the first, and the third 55 meV lower. The closest fit to one threefold level has a split-off energy of 42 meV. That doesn't count as a value, since unrelated levels can fit so small an energy by chance.", "Without the coupling, the conduction edge isn't a threefold level that lies clear of the other bands, so it gets no split-off energy.", "Spins at the valence edge: the band's two branches lie within 1 meV of each other. Near Γ they have no splitting that is linear in k, or one with a coefficient under 0.05 eV Å.", "Spins at the conduction edge: the band's two branches lie within 1 meV of each other. Near Γ they have no splitting that is linear in k, or one with a coefficient under 0.05 eV Å."]}, "run_times": {"this_property": ["r²SCAN single point, 2 runs (6 atoms): 6 s (100 k-points) and 11 s (338 k-points) on 4 vCPUs (AMD EPYC).", "r²SCAN single point with band energies, 2 runs (6 atoms, 100 k-points): 7 s (bands at 3 k-points) and 9 s (bands at 59 k-points) on 4 vCPUs (AMD EPYC).", "r²SCAN+SOC single point with band energies (6 atoms, 100 k-points, with a search for the band edges over many further k-points): 14 s on 16 vCPUs (AMD EPYC).", "Together these used 5.9 vCPU-minutes."]}}